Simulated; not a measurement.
{"formula": "CeCoIn5", "space_group": "P4/mmm", "property": "a calculation that gave no result", "of": "relaxed structure and ground state", "method": {"name": "optB86b-vdW", "program": "VASP 6.6.1", "in_general": "The crystal is relaxed with density functional theory in VASP, a plane-wave PAW code, using optB86b-vdW, a nonlocal van der Waals functional, with spin. DFT starts from a learned potential's guess (PET-MAD or PET-OMat) where that lies near the starting structure, and from the starting structure too where the guess goes far. A few collinear magnetic orders are tried wherever a moment survives, and the relaxation keeps the starting symmetry unless such an order lowers it. All this is at 0 K, for perfectly ordered crystals, without zero-point energy, spin–orbit coupling or a Hubbard U. VASP gives the energies, forces and stresses, and our own optimiser moves the atoms and the cell, with the stress corrected for the finite cutoff."}, "notes": ["Its times may leave out other runs that it had begun."], "structure": {"relaxed_in": null, "starting_structure": "a measured one from the Crystallography Open Database", "before_relaxation": {"space_group": "P4/mmm", "cell": {"a": 4.601, "c": 7.54}, "sites": [["Ce", "1a", 0, 0, 0], ["Co", "1b", 0, 0, 0.5], ["In", "1c", 0.5, 0.5, 0], ["In", "4i", 0, 0.5, 0.3103]]}}, "notes_on_the_results": {"notes": ["It was stopped before it finished."]}, "run_times": {"this_calculation": ["VASP, optB86b-vdW single point, 15 runs: from 2.4 min (7 atoms, 150 k-points, light settings) to 74 min (14 atoms, 144 k-points, spin-polarised) on 16 vCPUs, summing to 6.2 h.", "VASP, optB86b-vdW single point, 2 runs (28 atoms, spin-polarised): 43 min (64 k-points, light settings) and 4.5 h (72 k-points) on 32 vCPUs (AMD EPYC).", "The learned potential PET-OMat, finite-difference Hessian to precondition DFT's relaxation, 3 runs: from 9 s to 10 s (both of those: 28 atoms) on 4 vCPUs (AMD EPYC), summing to 29 s.", "VASP, optB86b-vdW relaxation (7 atoms, 128 k-points, spin-polarised, 5 steps): 28 min on 16 vCPUs (AMD EPYC).", "VASP, optB86b-vdW relaxation (28 atoms, 40 k-points, spin-polarised, 4 steps): 6.0 h on 32 vCPUs (AMD EPYC).", "VASP, optB86b-vdW relaxation, unfinished (28 atoms, 72 k-points, spin-polarised): 10 h on 32 vCPUs (Intel Xeon).", "Together these used 786 vCPU-hours."]}}